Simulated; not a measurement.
{"material": "amorphous SiO₂/largely crystalline HfO₂ with an oxide layer of 75% Pa and 25% In", "family": "dipole layers between amorphous silica and largely crystalline hafnia", "design": {"dopant": "In", "codopant": "Pa", "share": 75}, "added_cations_1e14_per_cm2": {"In": 1.81, "Pa": 5.44}, "method": "Learned potentials made this structure. NEP89 quenched the two films, and PET-MAD relaxed them, and then, with every mass set to 25 u, melted the middle of the stack at 5000 K, held it at 3200 K for 4.5 ps, cooled it to 1400 K in 9 ps and then to 100 K, and relaxed it. r²SCAN at 500 eV (PAW, Γ point, dipole correction) then relaxed it for up to 12 steps, towards 0.12 eV/Å. Atoms tagged 0 stayed where the potentials put them, and those tagged 2 moved as one body. The undoped stacks' and crystalline oxides' values were calculated beforehand in the DFT code, with the same PAW files. A threshold shift is the vacuum step of a blank, which is the same stack with a layer of HfO₂, less this stack's.", "check_against_measurements": "This method missed its check: for six elements, differences between mean shifts were 0.32 V off, where 0.25 was allowed and predicting no change gives 0.44. That supports a large change's direction, and not its size. The other quantities are unchecked. No measured shift was compared for In. No measured shift was compared for Pa.", "limits": "There is no silicon channel, gate metal or fixed charge, and the layer was put at the interface by hand. The potentials have no explicit long-range electrostatics. PET-MAD's energies favour large dipoles more than r²SCAN's do, so it probably exaggerates differences between layers. The slab's free faces can set its gap. The melt's height is fixed by an assumed volume for each oxide, which the added thickness mostly repeats.", "note": "This is one small glass. Its step scatters from glass to glass by 0.6 to 1.2 V, depending on the layer, so only the mean of many is a prediction. A state's shares are as the DFT code divides it among the atoms, and another division would give other shares.", "zero_of_the_shifts": "The blank only adds HfO₂ to HfO₂, which should shift nothing, yet its vacuum step lies 0.26 ± 0.05 V from that of the stack with no layer, for an unknown cause. So the zero of these shifts is unsure by about that much, and those from the blank were mostly more negative than the measured ones. This layer's mean shift is negative from the blank and positive from the stack with no layer, so the calculation doesn't show which way it moves a threshold.", "threshold_shift_of_all_cells_V": {"mean": -0.176, "standard_error": 0.06, "cells": 127, "mean_from_the_stack_with_no_layer": 0.085}, "r2SCAN": {"vacuum_step_hafnia_less_silica_eV": -1.973, "slab_gap_eV": 1.986, "highest_filled_state_shares": {"O": 0.93, "Si": 0.06, "Hf": 0.0, "Pa": 0.0, "In": 0.01}, "lowest_empty_state_shares": {"O": 0.12, "Si": 0.0, "Hf": 0.02, "Pa": 0.86, "In": 0.0}, "threshold_shift_V": -0.03, "largest_force_left_eV_per_angstrom": 0.111, "dopants": {"In": {"effective_coordination_number": 4.67, "oxygen_bond_angstrom": 2.097, "share_of_its_oxygens_on_Si": 0.8, "share_of_its_oxygens_on_Hf": 0.3}, "Pa": {"effective_coordination_number": 4.93, "oxygen_bond_angstrom": 2.152, "share_of_its_oxygens_on_Si": 0.44, "share_of_its_oxygens_on_Hf": 0.44}}, "Si_O_Si_bridges": 38, "oxygens_on_one_Si": 20, "O_O_bonds": 0}, "structure_from_the_learned_potentials": {"cell_angstrom": [10.5, 10.5, 30.0], "elements": "O O Si O Si Si Si O O O O Si O O O O O O O Si O Si O Si O Si Si O O Si O Si O O O O O Si O O Si O Si Si O O Si O O O O Si Si O O O Si O Si O O O O O O O O Si O Si Si O Hf O O Hf O Hf O O Hf O Hf O O O O O Hf Hf O O Hf O O O O Hf O O Hf O O O O O O O Hf Hf O O O O Hf O Hf O Hf Hf O O Hf Hf Hf O O Hf O O Hf O Hf O O O O Hf O Hf O O O O O O O O O Pa O Pa O Pa O O Pa O O O O O In O O O Pa O Pa In", "tags": "01110001101101101001010101101101101111000100010111111011000110001001110122111111122221211221121121211211112212212122222112221121222221112211212111111111111111111111111111", "positions_angstrom": [[1.367, 3.552, 9.051], [10.198, 2.819, 13.266], [6.761, 5.047, 9.572], [2.679, 0.204, 13.435], [2.68, 0.043, 7.256], [1.785, 3.06, 7.555], [7.221, 2.867, 5.94], [3.34, 5.139, 13.71], [8.92, 8.524, 10.678], [1.906, 1.447, 7.488], [6.403, 8.609, 11.227], [5.324, 7.432, 11.241], [5.672, 4.278, 8.643], [4.672, 0.668, 15.095], [3.957, 3.505, 15.869], [3.459, 10.0, 8.602], [1.595, 7.517, 14.541], [0.466, 3.497, 6.63], [2.461, 7.602, 8.582], [6.939, 0.774, 12.676], [6.526, 1.433, 5.539], [10.078, 1.59, 16.352], [8.234, 2.994, 7.292], [7.607, 9.442, 10.547], [9.153, 5.465, 6.562], [4.071, 0.939, 13.554], [3.973, 4.01, 12.677], [6.089, 9.77, 6.773], [7.644, 0.362, 11.29], [4.216, 9.961, 16.093], [8.081, 5.749, 8.88], [10.483, 8.984, 10.88], [1.573, 2.021, 11.268], [5.876, 3.805, 6.153], [9.969, 6.638, 16.127], [0.828, 7.659, 11.453], [5.943, 6.179, 10.422], [1.557, 3.47, 10.697], [10.291, 7.312, 7.875], [7.688, 7.738, 7.35], [4.943, 3.433, 7.463], [0.231, 5.454, 13.599], [8.811, 6.591, 7.683], [9.366, 3.856, 6.41], [3.839, 0.305, 6.108], [3.89, 8.046, 10.679], [5.399, 0.698, 6.505], [0.389, 4.509, 11.303], [8.384, 4.662, 12.678], [5.55, 4.34, 12.441], [1.438, 4.063, 21.267], [9.984, 4.268, 12.725], [7.088, 3.809, 12.17], [5.242, 8.067, 8.563], [7.259, 3.87, 10.561], [5.344, 0.464, 12.641], [3.756, 8.474, 9.134], [8.5, 3.417, 5.02], [6.584, 8.789, 7.94], [10.194, 6.271, 19.062], [9.693, 8.553, 14.373], [1.533, 9.385, 6.959], [3.312, 3.668, 7.253], [7.314, 9.8, 8.989], [9.903, 8.885, 19.098], [0.505, 9.265, 9.352], [5.182, 1.82, 7.695], [8.158, 9.043, 14.518], [7.163, 2.351, 12.841], [0.286, 7.92, 15.411], [1.046, 8.33, 8.138], [0.011, 10.138, 11.921], [8.475, 9.588, 23.445], [4.977, 0.524, 24.973], [3.856, 2.533, 13.269], [10.167, 4.821, 17.074], [1.438, 9.18, 21.247], [1.526, 5.227, 19.595], [4.954, 2.097, 17.847], [5.076, 9.353, 21.009], [10.282, 7.882, 20.868], [10.222, 5.456, 23.164], [1.47, 4.337, 23.449], [3.225, 0.2, 23.161], [3.223, 5.447, 23.155], [6.428, 7.166, 16.732], [10.225, 0.205, 23.153], [10.39, 0.754, 15.057], [10.351, 2.482, 20.899], [6.724, 6.923, 24.546], [1.472, 0.522, 24.974], [2.839, 10.466, 16.767], [4.757, 0.139, 19.35], [1.47, 2.964, 24.924], [6.378, 5.06, 14.993], [8.502, 1.52, 21.032], [4.969, 2.966, 24.928], [4.958, 5.314, 19.721], [3.222, 2.922, 22.967], [7.976, 9.272, 16.151], [6.697, 2.515, 20.851], [8.471, 5.776, 24.98], [1.516, 1.561, 21.435], [8.237, 5.215, 17.626], [10.133, 3.792, 19.258], [8.471, 9.329, 21.314], [10.223, 8.179, 22.967], [6.723, 8.177, 22.963], [6.745, 7.901, 20.858], [10.224, 6.926, 24.552], [4.974, 5.774, 24.969], [0.016, 0.815, 19.608], [10.225, 2.929, 22.966], [3.194, 3.826, 19.383], [3.224, 6.921, 24.542], [3.224, 8.173, 22.958], [10.225, 1.672, 24.547], [6.725, 0.204, 23.156], [6.724, 1.67, 24.551], [3.124, 2.52, 20.952], [1.407, 6.712, 21.027], [8.475, 0.522, 24.973], [1.474, 9.587, 23.445], [3.224, 1.67, 24.552], [8.47, 5.128, 19.775], [4.905, 1.494, 20.908], [8.473, 8.218, 24.919], [3.154, 7.923, 20.808], [4.973, 8.215, 24.917], [8.476, 2.964, 24.921], [4.973, 4.333, 23.448], [6.724, 5.452, 23.157], [8.474, 4.339, 23.451], [9.737, 3.18, 16.171], [2.933, 1.188, 19.21], [4.276, 8.519, 15.385], [1.476, 8.216, 24.918], [4.975, 9.587, 23.445], [3.208, 9.133, 19.152], [8.632, 0.03, 19.641], [1.476, 5.775, 24.975], [4.784, 7.06, 12.713], [6.719, 2.925, 22.97], [8.548, 6.756, 21.076], [9.014, 0.883, 17.462], [4.983, 5.114, 17.666], [6.783, 0.9, 19.243], [5.0, 4.026, 21.321], [7.037, 2.266, 15.848], [1.867, 6.432, 12.726], [1.59, 4.663, 17.535], [5.396, 6.801, 14.788], [0.98, 1.656, 17.28], [2.974, 2.708, 17.331], [0.635, 8.82, 16.722], [6.759, 3.823, 19.347], [1.342, 10.096, 18.32], [5.291, 9.975, 17.358], [6.767, 6.395, 19.411], [3.213, 6.384, 19.402], [8.444, 3.976, 21.38], [7.278, 8.88, 19.05], [7.012, 0.553, 16.906], [7.139, 7.86, 14.116], [4.983, 6.838, 21.126], [2.961, 4.294, 11.35], [8.145, 7.562, 17.58], [7.689, 10.436, 13.857], [6.167, 3.776, 16.768], [0.81, 1.094, 13.068]]}, "structure_after_r2SCAN": {"cell_angstrom": [10.5, 10.5, 30.0], "elements": "O O Si O Si Si Si O O O O Si O O O O O O O Si O Si O Si O Si Si O O Si O Si O O O O O Si O O Si O Si Si O O Si O O O O Si Si O O O Si O Si O O O O O O O O Si O Si Si O Hf O O Hf O Hf O O Hf O Hf O O O O O Hf Hf O O Hf O O O O Hf O O Hf O O O O O O O Hf Hf O O O O Hf O Hf O Hf Hf O O Hf Hf Hf O O Hf O O Hf O Hf O O O O Hf O Hf O O O O O O O O O Pa O Pa O Pa O O Pa O O O O O In O O O Pa O Pa In", "tags": "01110001101101101001010101101101101111000100010111111011000110001001110122111111122221211221121121211211112212212122222112221121222221112211212111111111111111111111111111", "positions_angstrom": [[1.367, 3.552, 9.051], [10.213, 2.777, 13.166], [6.764, 5.049, 9.563], [2.808, 0.24, 13.472], [2.68, 0.043, 7.256], [1.785, 3.06, 7.555], [7.221, 2.867, 5.94], [3.39, 5.153, 13.639], [8.949, 8.527, 10.704], [1.906, 1.447, 7.488], [6.429, 8.632, 11.204], [5.361, 7.45, 11.23], [5.672, 4.278, 8.643], [4.891, 0.717, 15.03], [4.276, 3.506, 15.854], [3.459, 10.0, 8.602], [1.684, 7.525, 14.44], [0.466, 3.497, 6.63], [2.461, 7.602, 8.582], [7.045, 0.812, 12.663], [6.526, 1.433, 5.539], [10.315, 1.69, 16.35], [8.234, 2.994, 7.292], [7.645, 9.453, 10.538], [9.153, 5.465, 6.562], [4.204, 0.973, 13.523], [4.065, 4.03, 12.631], [6.089, 9.77, 6.773], [7.749, 0.362, 11.292], [4.423, 10.092, 16.102], [8.081, 5.749, 8.88], [10.514, 8.974, 10.885], [1.684, 2.051, 11.278], [5.876, 3.805, 6.153], [10.165, 6.808, 16.178], [0.84, 7.62, 11.441], [5.946, 6.179, 10.42], [1.655, 3.487, 10.68], [10.291, 7.312, 7.875], [7.688, 7.738, 7.35], [4.943, 3.433, 7.463], [0.298, 5.402, 13.65], [8.811, 6.591, 7.683], [9.366, 3.856, 6.41], [3.839, 0.305, 6.108], [3.904, 8.029, 10.681], [5.399, 0.698, 6.505], [0.541, 4.564, 11.359], [8.462, 4.704, 12.638], [5.636, 4.386, 12.444], [1.654, 4.147, 21.248], [10.043, 4.262, 12.728], [7.162, 3.84, 12.15], [5.242, 8.067, 8.563], [7.292, 3.875, 10.541], [5.453, 0.487, 12.586], [3.756, 8.474, 9.134], [8.5, 3.417, 5.02], [6.584, 8.789, 7.94], [10.401, 6.359, 19.026], [9.832, 8.654, 14.366], [1.533, 9.385, 6.959], [3.312, 3.668, 7.253], [7.314, 9.8, 8.989], [10.16, 8.992, 19.048], [0.505, 9.265, 9.352], [5.182, 1.82, 7.695], [8.292, 9.127, 14.523], [7.247, 2.391, 12.827], [0.467, 8.054, 15.384], [1.046, 8.33, 8.138], [0.127, 10.125, 11.924], [8.706, 9.667, 23.426], [5.208, 0.603, 24.953], [3.951, 2.557, 13.22], [10.406, 4.937, 17.061], [1.657, 9.27, 21.196], [1.745, 5.323, 19.588], [5.186, 2.261, 17.892], [5.302, 9.441, 20.98], [10.499, 7.983, 20.841], [10.454, 5.535, 23.144], [1.702, 4.416, 23.43], [3.456, 0.279, 23.141], [3.454, 5.527, 23.135], [6.639, 7.225, 16.707], [10.456, 0.284, 23.133], [10.586, 0.861, 15.045], [10.573, 2.571, 20.889], [6.956, 7.003, 24.526], [1.704, 0.601, 24.954], [3.106, 10.68, 16.808], [4.971, 0.257, 19.326], [1.702, 3.044, 24.904], [6.449, 5.171, 14.986], [8.721, 1.604, 21.02], [5.201, 3.045, 24.908], [5.176, 5.406, 19.714], [3.454, 3.001, 22.948], [8.158, 9.331, 16.169], [6.916, 2.604, 20.828], [8.703, 5.855, 24.96], [1.73, 1.652, 21.45], [8.453, 5.295, 17.584], [10.358, 3.897, 19.239], [8.719, 9.409, 21.289], [10.455, 8.258, 22.947], [6.955, 8.256, 22.943], [6.971, 7.999, 20.838], [10.456, 7.005, 24.532], [5.205, 5.854, 24.949], [0.234, 0.936, 19.593], [10.456, 3.008, 22.946], [3.402, 3.928, 19.387], [3.456, 7.0, 24.523], [3.455, 8.253, 22.939], [10.457, 1.752, 24.528], [6.957, 0.284, 23.136], [6.956, 1.75, 24.531], [3.333, 2.596, 20.943], [1.623, 6.804, 20.998], [8.706, 0.602, 24.954], [1.705, 9.667, 23.425], [3.456, 1.75, 24.532], [8.697, 5.205, 19.761], [5.127, 1.581, 20.892], [8.705, 8.297, 24.9], [3.384, 8.024, 20.781], [5.204, 8.295, 24.897], [8.707, 3.043, 24.902], [5.205, 4.412, 23.429], [6.956, 5.531, 23.138], [8.706, 4.419, 23.432], [9.99, 3.285, 16.177], [3.141, 1.301, 19.197], [4.412, 8.604, 15.477], [1.708, 8.295, 24.898], [5.207, 9.666, 23.425], [3.42, 9.249, 19.128], [8.858, 0.137, 19.622], [1.707, 5.854, 24.955], [4.889, 7.114, 12.736], [6.95, 3.005, 22.951], [8.775, 6.838, 21.043], [9.256, 0.966, 17.455], [5.13, 5.163, 17.663], [7.01, 0.999, 19.23], [5.243, 4.112, 21.297], [7.279, 2.4, 15.88], [1.881, 6.374, 12.666], [1.824, 4.764, 17.507], [5.502, 6.908, 14.79], [1.209, 1.729, 17.286], [3.237, 2.858, 17.35], [0.948, 8.987, 16.629], [6.99, 3.925, 19.317], [1.561, 10.22, 18.319], [5.535, 10.113, 17.336], [6.998, 6.506, 19.369], [3.439, 6.482, 19.397], [8.668, 4.056, 21.353], [7.507, 8.987, 19.042], [7.264, 0.65, 16.862], [7.232, 7.972, 14.133], [5.216, 6.925, 21.102], [3.07, 4.311, 11.289], [8.318, 7.623, 17.602], [7.799, 10.529, 13.889], [6.442, 3.919, 16.804], [0.929, 1.1, 13.049]]}, "run_times": ["melt and quench of 2 cells with the learned potential PET-MAD, 64 runs (170 atoms): 4,447 to 6,312 s each on 4 vCPUs (AMD EPYC).", "r²SCAN relaxation, 128 runs (170 atoms): 335 to 3,341 s each on 16 vCPUs (AMD EPYC, Intel Xeon).", "HSE06 single point, 4 runs (170 atoms): 583 to 734 s each on 16 vCPUs (AMD EPYC)."]}